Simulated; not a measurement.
{"formula": "CaV(BO3)2", "space_group": "P-1", "property": "band gap", "method": {"name": "HSE06, without phonons or spin–orbit coupling", "program": "dft", "known_error": "In our tests on seven magnetic oxides of Ti or V, HSE06's gap was 0.9 to 2.2 eV wider than the measured one."}, "notes": ["The least direct gap is taken within one spin.", "Excitations within a partly filled d shell can absorb light far below this gap.", "Coordinates of k are in the reciprocal axes of the conventional cell.", "The remaining notes are on the crystal's structure and ground state.", "r²SCAN+U can choose the wrong magnetic order, or give one to a crystal that really has none.", "A U can give moments to a compound with one d electron that really has none, as it does the metal SrVO₃, and VO₂, whose ions really pair."], "caution": "The crystal's structure or ground state is in some doubt; see the notes after the results.", "structure": {"cell": {"a": 4.742, "b": 4.759, "c": 5.856, "alpha": 113.66, "beta": 89.93, "gamma": 119.01}, "sites": [["Ca", "1a", 0, 0, 0], ["V", "1f", 0.5, 0, 0.5], ["B", "2i", 0.2359, 0.4769, 0.7106], ["O", "2i", 0.0677, 0.5632, 0.2795], ["O", "2i", 0.2894, 0.2158, 0.7132], ["O", "2i", 0.4985, 0.2132, 0.2781]], "relaxed_in": "r²SCAN+U (U = 1 eV on V)", "starting_structure": "a calculated one from the Alexandria database"}, "values": {"band_gap_eV": 2.62, "gap_type": "indirect", "valence_top_at": "zone-boundary point k = (0.5, 0, 0)", "conduction_bottom_at": "Γ", "least_direct_gap_eV": 2.73, "least_direct_gap_at": "zone-boundary point k = (0.5, 0, 0)", "sizes_of_the_largest_moments_within_atomic_spheres_μB": {"V": 0.81}}, "ground_state": {"method": "r²SCAN+U", "program": "dft", "energy_above_hull_meV_per_atom": 38, "band_gap_eV": 1.02, "magnetic_order": "ferromagnetic", "kind_of_order_is_decided_in_this_method": false}, "notes_on_the_results": {"notes": ["Both edges belong to the majority spin.", "The remaining notes are on the crystal's structure and ground state.", "The magnetic order is undecided, since the lowest states are too close to rank with confidence.", "The gap depends on the order: in r²SCAN+U and on the same k-points, another state, with opposed spins and no net moment, has a gap that is 0.18 eV wider."]}, "run_times": {"this_property": ["HSE06 single point with band energies (10 atoms, 80 k-points, bands at 5 k-points, spin-polarised): 31 s on 16 vCPUs (AMD EPYC)."]}}